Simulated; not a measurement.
{"step": "CH3CH(CH3)OH* → CH3C(CH3)OH* + H*", "covered_by": "cod*, 2 in the cell, or 1.3 a nm²", "abbreviations": {"cod": "1,5-cyclooctadiene, C8H12"}, "face": "Ru(0001)", "about": "Part of a network of reactions for the thermal atomic layer deposition of Ru on itself. The slab was cut from the crystal at rev-vdW-DF2's lattice (a = 2.711, c = 4.276 Å), and is 6.4 Å thick, with its lowest 50% of atoms held. In rev-vdW-DF2's tests of this slab with Cl, CO and an adatom, a finer k-mesh than the energies' moved an energy of adsorption by up to 0.01 eV (0.5%), a wider cell (where the site was the same) by 0.01 eV (0.6%), and more held layers by 0.07 eV (3.3%), where the percentages are of those energies' mean size.", "method": "Plane-wave PAW DFT in our DFT code. rev-vdW-DF2 made the structures and vibrations, from starts that learned potentials proposed, and r²SCAN+rVV10, optB88-vdW and RPBE are single points on those structures. optB88-vdW is close kin to rev-vdW-DF2, so their agreement shows little. RPBE has no dispersion, so it binds large fragments too weakly, to the slab and to each other. A star marks what is adsorbed. Energies are electronic, with no zero-point energy unless they say so. PET-MAD ran with D3 dispersion. The slab is Ru100, with its lowest 50 atoms held, in a cell of 1.59 nm² by 25 Å, with a dipole correction. Its k-mesh is 2×2 shifted for structures and 3×3 shifted for energies, which are extrapolated from a Gaussian smearing of 0.2 eV. Each energy had a search for lower electronic states. rev-vdW-DF2's also tested for a magnet, and the other methods have spin only where it found one. In a bond or a structure the slab's atoms are marked (s) and the layer's (l), and z is from the slab's highest atom under the layer alone. Atoms count as bonded within 1.22 times the sum of their covalent radii plus 0.1 Å, and hollows of different stacking aren't told apart. Wavenumbers are with the slab held still, so by the reduced mass the stretch of a bond to one of its atoms is too low, by up to about half where that atom is much the lighter. The layer is held still too, so the stretch of a heavy atom's bond to one of its light atoms can be several times too low. The layer's copies are spectators, and whatever the equation names is added to them. Every structure has that same count, which stay whole on the slab but are arranged anew, and its energy is taken against the layer alone, as its own search arranged it, which needn't be the lowest way. What is added can squeeze the spectators into the rest of a small cell, which can cost more than on a wide face at this coverage. Only a metal atom that is added, bare or in a complex, may bond to spectators, and not if one of its ligands is their like. Any other bond to one counts as another species, and so as another step. Whether such a layer would form, or last at a process's temperature, isn't tested here. Each reactant and product is at its lowest found, in a cell of its own with the whole layer.", "the_layer_alone_in_rev-vdW-DF2": {"copies_by_their_bonds": {"C to 2 Ru (×4); H to 1 Ru (×4)": 1, "C to 1 Ru (×4); H to 1 Ru (×2)": 1}}, "search": "The learned potential PET-MAD began 18 scans and 40 guesses with the bonds half made, tried tops in 112 further arrangements of the spectators, and refined the lowest. DFT tried 3 of its lowest paths, and a lower one may exist. Moves between sites, of the spectators too, are taken to be faster than the step.", "known_errors": ["Against 15 barriers of small molecules on Ru, Rh, Ir and NiAl, derived from measurements (three are those of functionals that match molecular beams, one of them RPBE), the mean absolute error was 0.41 eV (46% of the mean size) in rev-vdW-DF2, 0.50 (55%) in r²SCAN+rVV10, 0.35 (39%) in optB88-vdW and 0.16 (18%) in RPBE. On average rev-vdW-DF2 put the 7 from the gas 0.56 eV (77%) too low, the 5 splittings on the surface 0.29 eV (31%) too low and the 3 recombinations 0.28 eV (22%) too high. In rev-vdW-DF2, 29 differences between them of over 0.2 eV (0.87 on average) were 58% off, and 86% had the right sign. So rev-vdW-DF2 missed our pass mark (0.2 eV and 25%, with differences under 50% off and 85% right in sign). RPBE met it. Trends between faces are barely tested. No measured case had a halogen, a precursor or a large ligand, or was on Mo or a silicide.", "That check is of clean faces. Among spectators only two values were checked, water's binding among O on Ru and CO's barrier to burning among O on Rh (with 0.44 of a layer, against the measured 0.5), and the mean absolute error was 0.18 eV (20% of the mean size) in rev-vdW-DF2, 0.33 (37%) in r²SCAN+rVV10, 0.18 (21%) in optB88-vdW and 0.27 (30%) in RPBE. These are too few for a pass.", "A lower arrangement may exist. A fragment that is no step's reactant has seldom had such a start.", "Of 161 random states and tops on covered faces, a search twice as long from another seed found one lower by over 0.1 eV for 29 (18%), by 1.12 eV at most, and only a higher one for 25. It found one for 1 of the 2 that had none.", "In 14 random cases with no spin in the narrower cells, VASP's r²SCAN+rVV10 gave the saddles' heights over their two ends within 0.008 eV of this program's on average (1.0% of their mean size), and 0.04 eV at worst."], "outcome": "The top is a saddle that was converged on DFT's forces, with a negative curvature along its mode. DFT relaxations from its two sides gave the structures before and after it. Those could stop at 0.05 eV/Å, so either may be a shelf and no true minimum.", "top_above_the_reactants_eV": {"covered": {"rev-vdW-DF2": 0.84, "r²SCAN+rVV10": 0.82, "optB88-vdW": 0.93, "RPBE": 1.14, "range": "0.32 eV, 34% of their mean size (0.11 eV without RPBE)"}, "clean": {"rev-vdW-DF2": 0.81, "r²SCAN+rVV10": 0.78, "optB88-vdW": 0.92, "RPBE": 1.16}}, "top_above_the_free_molecule_eV": {"covered": {"rev-vdW-DF2": 0.06, "r²SCAN+rVV10": -0.1, "optB88-vdW": 0.12, "RPBE": 1.33, "range": "1.43 eV, 355% of their mean size (0.22 eV without RPBE)", "signs": "differ"}, "clean": {"rev-vdW-DF2": -0.1, "r²SCAN+rVV10": -0.32, "optB88-vdW": -0.05, "RPBE": 1.14}}, "rise_of_the_top_from_the_clean_face_eV": {"rev-vdW-DF2": 0.16, "r²SCAN+rVV10": 0.22, "optB88-vdW": 0.17, "RPBE": 0.19, "range": "0.06 eV, 32% of their mean size (0.06 eV without RPBE)", "signs": "agree"}, "rates": {"about": "By transition-state theory, at kT/h over the highest in free energy of the top and the two sides, with no tunnelling, diffusion or count of equivalent paths. Where two fragments meet, a constant is per site, and is to be multiplied by both coverages. The adsorbate's atoms vibrate harmonically on a rigid slab, with imaginary modes and those under 50 cm⁻¹ raised to that, which understates the entropy of what is loosely bound. They leave out the layer's own vibrations and the entropy of its arrangements. The products apart have no energy here, so no rise to them is counted.", "°C": [200, 300, 400], "forward": {"rev-vdW-DF2_zero_point_change_to_the_top_eV": -0.17, "rev-vdW-DF2_prefactor_over_the_top_at_300_°C_per_s": "1.5e+12", "log10_rate_constant_per_s": {"rev-vdW-DF2": [5.0, 6.3, 7.2], "r²SCAN+rVV10": [5.2, 6.5, 7.4], "optB88-vdW": [4.0, 5.5, 6.6], "RPBE": [1.8, 3.7, 5.0], "range": [3.4, 2.8, 2.4], "range_without_RPBE": [1.2, 1.0, 0.8]}}, "from_the_gas": {"about": "Of an ideal gas that is trapped at every collision, and then either leaves or takes this step, on 15 sites a nm². It assumes a free way to where the path begins, which may be a ready hole in the layer, so the real chance may be orders of magnitude lower.", "collisions_per_site_and_s_at_10_Pa": [10000.0, 9500.0, 8700.0], "log10_chance_per_collision_if_the_way_in_is_free": {"rev-vdW-DF2": [-3.8, -3.8, -3.8], "r²SCAN+rVV10": [-2.1, -2.4, -2.6], "optB88-vdW": [-4.5, -4.4, -4.3], "RPBE": [-17.3, -15.0, -13.3], "range": [15.2, 12.6, 10.7], "range_without_RPBE": [2.4, 2.0, 1.7]}}}, "in_rev-vdW-DF2": {"apart": {"CH3CH(CH3)OH*": "O to 1 Ru", "H*": "H to 3 Ru"}, "along_the_path": {"before": {"eV_against_the_top_on_the_structures_mesh": -0.84, "parting_C5–H6_Å": 1.11, "bonded": "O to 1 Ru"}, "top": {"eV_against_the_top_on_the_structures_mesh": 0.0, "parting_C5–H6_Å": 1.47, "bonded": "C to 1 Ru; H to 1 Ru; O to 1 Ru"}, "after": {"eV_against_the_top_on_the_structures_mesh": -0.91, "parting_C5–H6_Å": 2.55, "bonded": "C to 1 Ru; H to 3 Ru; O to 1 Ru"}}, "at_the_top": {"bonds_to_the_slab_Å": {"C5–Ru(s)": [2.41], "H6–Ru(s)": [1.65], "O11–Ru(s)": [2.3]}, "own_bonds_Å": {"C1–C5": 1.52, "C5–C7": 1.52, "C5–O11": 1.48}, "bader_charge_e": -0.15, "bader_charges_e": {"C1": 0.01, "C5": 0.29, "C7": 0.03, "O11": -1.01}, "work_function_eV": {"the_layer_alone": 3.68, "with_it": 3.41}, "wavenumbers_cm-1": "825i 65 89 96 122 232 244 260 312 389 426 515 525 559 704 877 914 982 1068 1075 1113 1272 1341 1357 1394 1407 1423 1431 1958 2861 2904 2934 2974 3000 3003 3270", "to_the_nearest_spectators_Å": ["H12–H(l) 2.45", "O11–H(l) 3.04"], "structure_Å": "C1 0.00 0.00 2.87; H2 0.32 0.51 3.80; H3 -0.69 -0.82 3.13; H4 0.88 -0.46 2.38; C5 -0.68 1.00 1.95; H6 -1.29 -0.07 1.15; C7 -1.90 1.64 2.58; H8 -2.28 2.48 1.96; H9 -1.64 2.04 3.58; H10 -2.71 0.91 2.68; O11 0.27 2.12 1.74; H12 1.17 1.71 1.63; Ru(s) -0.98 0.46 -0.38; Ru(s) 0.38 2.72 -0.48; H(l) 3.15 3.13 1.42; H(l) -0.83 4.93 1.35"}}, "notes": ["Some of the clean face's values are from a cell of another width.", "In RPBE the reactant lies above the free molecule at this structure, so barriers and rates from that state mean little there."], "doubts": ["The barrier to getting through the layer from the gas has no estimate here, and may be what limits this step."], "run_times": ["a search for a fragment's layers with the learned potential PET-MAD (260 atoms): 7,534 s on 16 vCPUs (AMD EPYC).", "anneals by molecular dynamics, and relaxations with a learned potential, and not DFT (140 atoms): 61 s on one shared H100.", "relaxations with a learned potential, and not DFT (140 atoms): 1 s on one shared H100.", "rev-vdW-DF2 relaxation of a slab in our DFT code, 5 runs (140 atoms): 170 to 499 s each on 16 vCPUs (AMD EPYC).", "rev-vdW-DF2 single point on a slab in our DFT code, with a search for lower electronic states, 3 runs (140 to 152 atoms): 154 to 1,478 s each on 16 vCPUs (AMD EPYC, Intel Xeon).", "a search for a fragment's poses with the learned potential PET-MAD (112 atoms): 652 s on 16 vCPUs (Intel Xeon).", "a search for a step's saddles with the learned potential PET-MAD, 2 runs (112 to 152 atoms): 1,329 to 2,859 s each on 16 vCPUs (Intel Xeon).", "a search for a fragment's poses among spectators with the learned potential PET-MAD (152 atoms): 746 s on 16 vCPUs (AMD EPYC).", "rev-vdW-DF2 search for a saddle and its ends in our DFT code, with the learned potential PET-MAD choosing the steps (152 atoms): 2,151 s on 16 vCPUs (Intel Xeon).", "r²SCAN+rVV10 single point on a slab in our DFT code, with a search for lower electronic states, 2 runs (140 to 152 atoms): 526 to 619 s each on 16 vCPUs (AMD EPYC, Intel Xeon).", "optB88-vdW single point on a slab in our DFT code, with a search for lower electronic states, 2 runs (140 to 152 atoms): 165 to 404 s each on 16 vCPUs (AMD EPYC, Intel Xeon).", "RPBE single point on a slab in our DFT code, with a search for lower electronic states, 2 runs (140 to 152 atoms): 106 to 117 s each on 16 vCPUs (AMD EPYC).", "rev-vdW-DF2 force constants of an adsorbate by finite differences in our DFT code, 2 runs (152 atoms): 1,692 to 4,098 s each on 16 vCPUs (Intel Xeon)."]}